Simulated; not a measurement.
{"formula": "BaAgZnF7", "space_group": "P2_1/c", "property": "refractive index and optical absorption", "method": {"name": "r²SCAN by independent particles, moved to HSE06's gap, without excitons, local fields, phonons or spin–orbit coupling", "program": "dft", "known_error": "We have no test on magnets, and in our tests on 54 other crystals with direct gaps over 1.2 eV, it missed the refractive index measured below the gap by 3% on average."}, "notes": ["The onsets share the error of HSE06's gap. We have no test on such magnets, and in our tests on 44 magnetic insulators of 3d metals HSE06 missed the measured gap by 0.7 eV on average.", "Coordinates of k are in the reciprocal axes of the conventional cell.", "The remaining notes are on the crystal's structure and ground state.", "r²SCAN can choose the wrong magnetic order, or give one to a crystal that really has none."], "caution": "Some of these results are doubtful; see the notes after them.", "values": {"refractive_index_at_long_wavelengths": 1.78, "electronic_permittivity": 3.18, "refractive_index_at_589_nm": 1.9, "refractive_index_at_589_nm_by_polarisation": {"at 26° from a": 1.86, "along b": 1.89, "at 29° from c": 1.94}, "birefringence_at_long_wavelengths": 0.05, "birefringence_at_589_nm": 0.081, "abbe_number": null, "onset_of_direct_absorption_at_1_per_μm_eV": 2.74, "onset_above_band_gap_eV": 0.04, "onset_of_direct_absorption_at_10_per_μm_eV": 2.94, "direct_absorption_at_589_nm_per_μm": 0, "efficiency_of_an_ideal_solar_cell_0.5_μm_thick_by_direct_absorption_percent": 8.1}, "structure": {"cell": {"a": 5.654, "b": 10.05, "c": 9.727, "beta": 92.89}, "sites": [["Ag", "4e", 0.1943, 0.1103, 0.3166], ["Ba", "4e", 0.264, 0.6795, 0.4966], ["Zn", "4e", 0.3083, 0.1052, 0.6925], ["F", "4e", 0.019, 0.2145, 0.7532], ["F", "4e", 0.1007, 0.0382, 0.1251], ["F", "4e", 0.1326, 0.5516, 0.1183], ["F", "4e", 0.2568, 0.2007, 0.5101], ["F", "4e", 0.3701, 0.5622, 0.8783], ["F", "4e", 0.3992, 0.0389, 0.8718], ["F", "4e", 0.4915, 0.2148, 0.2541]], "relaxed_in": "r²SCAN", "starting_structure": "a calculated one from the Materials Project"}, "ground_state": {"method": "r²SCAN", "program": "dft", "energy_above_hull_meV_per_atom": 22, "magnetic_order": "antiferromagnetic"}, "notes_on_the_results": {"notes": ["Every transition is moved up by 1.56 eV, which makes the least direct gap 2.72 eV, as in HSE06. That is also its band gap, to within 0.02 eV.", "The transition across r²SCAN's least direct gap, at a point near k = (0.5, 0.3, 0), is forbidden or nearly so: its Kane energy 2|p|²/m is under 0.01 eV. No transition at that point up to 3.0 eV higher has a mean Kane energy of 1 eV.", "The polarisations' onsets lie close together: their spread, from where one reaches 1 per μm to where all do, is 0.03 eV.", "Up to 10 eV, the mean ε₂, smoothed by 0.1 eV, has peaks of 2.3 at 3.0 eV and 3.9 at 4.8 eV.", "The mean index rises by 0.1554 from 656 to 486 nm, for an Abbe number of 5.8, which doesn't count, since the crystal absorbs at or near those wavelengths.", "Sunlight (AM1.5G) offers 4.0 mA/cm² above the band gap of 2.70 eV, of which a film 500 nm thick on a mirror, with no reflection at its front, absorbs 3.7. With only the radiative loss of a perfect absorber with that gap, a film's efficiency would be 8.1%. That is as uncertain as the absorption near the edge.", "The shift exceeds the gap that it corrects, so the strength of the absorption near the edge is uncertain. Where that absorption is strong, the index is uncertain too, even at long wavelengths. In a magnet one shift for all transitions is crude, and those within an ion's own shell, which colour many such crystals, are missing.", "The remaining notes are on the crystal's structure and ground state.", "Without a U, the gap in r²SCAN of a compound with moments on an open d shell can be several times too narrow."]}, "run_times": {"this_property": ["HSE06 single point with band energies (40 atoms, 16 k-points, bands at 6 k-points, spin-polarised): 1.9 min on 32 vCPUs (AMD EPYC).", "r²SCAN single point with independent-particle optics (40 atoms, 72 k-points, 36-point k-mesh for the optics, 319 bands, k·p interpolation between the k-points, spin-polarised): 3.9 min on 16 vCPUs (AMD EPYC).", "r²SCAN single point with independent-particle optics (40 atoms, 72 k-points, 1 k-point for the optics, 71 empty bands, spin-polarised): 2.8 min on 16 vCPUs (AMD EPYC).", "Together these used 2.8 vCPU-hours."]}}